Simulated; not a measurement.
{"formula": "K2MgNiF6", "space_group": "P4/mmm", "property": "refractive index and optical absorption", "method": {"name": "r²SCAN+U by independent particles, moved to HSE06's gap, without excitons, local fields, phonons or spin–orbit coupling", "program": "dft", "known_error": "We have no test on magnets, and in our tests on 54 other crystals with direct gaps over 1.2 eV, it missed the refractive index measured below the gap by 3% on average."}, "notes": ["In a magnet one shift for all transitions is crude, and those within an ion's own shell, which colour many such crystals, are missing.", "The onsets share the error of HSE06's gap. In our tests on 44 magnetic insulators of 3d metals, HSE06 missed the measured gap, mostly an edge of absorption, by 0.7 eV on average, and was usually too wide.", "The remaining notes are on the crystal's structure and ground state.", "In our tests on five chlorides and bromides, the gap in r²SCAN with a U was up to 1.5 eV too narrow. We have tested no fluoride, whose gap may be several eV too narrow.", "r²SCAN+U can choose the wrong magnetic order, or give one to a crystal that really has none."], "structure": {"cell": {"a": 4.001, "c": 7.988}, "sites": [["K", "2g", 0, 0, 0.2521], ["Mg", "1c", 0.5, 0.5, 0], ["Ni", "1d", 0.5, 0.5, 0.5], ["F", "2e", 0, 0.5, 0.5], ["F", "2f", 0, 0.5, 0], ["F", "2h", 0.5, 0.5, 0.2485]], "relaxed_in": "r²SCAN+U (U = 2.4 eV on Ni)", "starting_structure": "a calculated one, made by putting other elements into a structure from the Materials Project or the Crystallography Open Database and relaxing it with the learned potential PET-OMat"}, "values": {"refractive_index_at_long_wavelengths": 1.46, "electronic_permittivity": 2.14, "refractive_index_at_589_nm": 1.47, "refractive_index_at_589_nm_by_polarisation": {"across c": 1.47, "along c": 1.46}, "birefringence_at_long_wavelengths": 0.01, "birefringence_at_589_nm": 0.011, "abbe_number": 90, "onset_of_direct_absorption_at_1_per_μm_eV": 6.83, "onset_above_band_gap_eV": 0.45, "onset_of_direct_absorption_at_10_per_μm_eV": 6.9, "direct_absorption_at_589_nm_per_μm": 0, "efficiency_of_an_ideal_solar_cell_0.5_μm_thick_by_direct_absorption_percent": 0.0}, "ground_state": {"method": "r²SCAN+U", "program": "dft", "energy_above_hull_meV_per_atom": 1, "magnetic_order": "antiferromagnetic"}, "notes_on_the_results": {"notes": ["Every transition is moved up by 1.11 eV, which makes the least direct gap 6.38 eV, as in HSE06. That is also its band gap.", "The transition across r²SCAN+U's least direct gap is forbidden or nearly so: its Kane energy 2|p|²/m is under 0.01 eV. No transition at that point up to 3.0 eV higher has a mean Kane energy of 1 eV.", "Direct absorption that is under 1 per μm, but can still matter in a thick piece, begins at the least direct gap of 6.38 eV.", "Some polarisation reaches 1 per μm at 6.82 eV, and at 7.39 eV all of them do, a spread of 0.57 eV. By axis, it is first reached at 6.82 eV across c and 7.39 eV along c.", "Up to 13 eV, the mean ε₂, smoothed by 0.1 eV, has peaks of 1.2 at 7.0 eV, 0.35 at 8.4 eV and 0.90 at 10.2 eV."]}, "run_times": {"this_property": ["HSE06 single point with band energies (20 atoms, 32 k-points, bands at 2 k-points, spin-polarised): 35 s on 16 vCPUs (AMD EPYC).", "r²SCAN+U single point with independent-particle optics (20 atoms, 147 k-points, 155 bands, k·p interpolation between the k-points, spin-polarised): 79 s on 16 vCPUs (Intel Xeon).", "r²SCAN+U single point with independent-particle optics (20 atoms, 147 k-points, 1 k-point for the optics, 47 empty bands, spin-polarised): 32 s on 16 vCPUs (Intel Xeon).", "Together these used 39 vCPU-minutes."]}}